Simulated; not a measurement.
{"formula": "Li2CdGeS4", "space_group": "Pmn2_1", "property": "electric field gradients and quadrupole couplings", "method": {"name": "r²SCAN", "program": "dft", "known_error": "In our tests on 74 crystals, 83 quadrupole couplings of various elements lay typically 10% from the measured ones, and within 25% four times in five, though small ones can be far off."}, "notes": ["The gradients are for atoms at rest. Vzz is the tensor's principal value of largest size. A coupling is the size of eQVzz/h, for the isotope's tabulated quadrupole moment Q (Stone, IAEA, INDC(NDS)-0833, 2021). A site's number counts its element's sites in the structure's order.", "The remaining notes are on the crystal's structure and ground state.", "The gap in r²SCAN is typically 20 to 30% too narrow, by our tests."], "caution": "Some of these results are doubtful; see the notes after them.", "values": {"sites": {"Li": {"Vzz_1e21_V_per_m2": 0.037, "asymmetry": 0.83, "Vzz_axis": "at 44° to its shortest bond (to S)", "isotope": "7Li", "quadrupole_coupling_size_MHz": 0.036, "highest_NQR_line_MHz": 0.02}, "Cd": {"Vzz_1e21_V_per_m2": 2.27, "asymmetry": 0.02}, "Ge": {"Vzz_1e21_V_per_m2": -0.192, "asymmetry": 0.26, "isotope": "73Ge", "quadrupole_coupling_size_MHz": 0.909, "highest_NQR_line_MHz": 0.151}, "S1": {"Vzz_1e21_V_per_m2": 14.4, "asymmetry": 0.67, "isotope": "33S", "quadrupole_coupling_size_MHz": 24.1, "highest_NQR_line_MHz": 12.9}, "S2": {"Vzz_1e21_V_per_m2": 14.4, "asymmetry": 0.64, "isotope": "33S", "quadrupole_coupling_size_MHz": 24.2, "highest_NQR_line_MHz": 12.9}, "S3": {"Vzz_1e21_V_per_m2": 14.0, "asymmetry": 0.61, "isotope": "33S", "quadrupole_coupling_size_MHz": 23.4, "highest_NQR_line_MHz": 12.4}}}, "structure": {"cell": {"a": 7.775, "b": 6.856, "c": 6.403}, "sites": [["Li", "4b", 0.2462, 0.1703, 0], ["Cd", "2a", 0, 0.3513, 0.4987], ["Ge", "2a", 0, 0.6738, 1.001], ["S", "2a", 0, 0.365, 0.8981], ["S", "2a", 0, 0.6926, 0.3473], ["S", "4b", 0.2289, 0.8319, 0.8797]], "relaxed_in": "r²SCAN", "starting_structure": "a measured one from the Crystallography Open Database"}, "ground_state": {"method": "r²SCAN", "program": "dft", "energy_above_hull_meV_per_atom": 0, "magnetic_order": "none"}, "notes_on_the_results": {"notes": ["Where the asymmetry is near 1, Vzz's sign and axis say little."]}, "run_times": {"this_property": ["r²SCAN single point with electric field gradients (16 atoms, 120 k-points): 29 s on 4 vCPUs (AMD EPYC)."]}}